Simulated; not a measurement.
{"formula": "MoO2Br2", "space_group": "Cc", "property": "Raman spectrum", "method": {"name": "harmonic modes at Γ, from force constants by displacements in r²SCAN+rVV10, and Born charges and Raman tensors by perturbation theory in r²SCAN, with Placzek's formula for a powder's areas at 532 nm and 300 K, off resonance", "program": "The DFT code, with our own scripts for the modes, their symmetries and their areas", "known_error": "In our tests on 40 insulators, half of 110 measured Raman lines were met within 1.4%, and nine in ten within 7%; the line of largest area was the one that is measured strongest in 8 of 10 crystals (whose spectra we took from memory), and no efficiency was set against a measured one."}, "notes": ["Strongest means of largest area. Widths aren't calculated, and a narrow line may stand taller.", "Only a few kinds of bond are examined in naming a mode's motion, so it may also stretch others.", "Polar modes are given at their transverse frequencies, with only the Raman area that is scattered within about 15 cm⁻¹ of those. Their longitudinal and oblique waves scatter at other frequencies, and are left out of the lines, the total and the shares.", "Stability away from Γ wasn't calculated.", "The remaining notes are on the crystal's structure and ground state.", "The gap in r²SCAN+rVV10 is typically 20 to 30% too narrow, by our tests."], "caution": "Some of these results are doubtful; see the notes after them.", "values": {"lines_allowed_by_symmetry": 27, "strongest_line_cm-1": 226, "strongest_line_percent_of_area": 21, "strongest_line_efficiency_1e-9_per_cm_per_sr": 5000, "total_efficiency_1e-9_per_cm_per_sr": 24000, "lines": [{"frequency_cm-1": 50, "symmetry": "A′", "area_percent_of_strongest": 6, "kinetic_energy_and_motion": "Br 86%"}, {"frequency_cm-1": 60, "symmetry": "A″", "area_percent_of_strongest": "<1", "kinetic_energy_and_motion": "Br 90%"}, {"frequency_cm-1": 73, "symmetry": "A″", "area_percent_of_strongest": "<1", "kinetic_energy_and_motion": "Br 65%, Mo 28%"}, {"frequency_cm-1": 77, "symmetry": "A′", "area_percent_of_strongest": "<1", "kinetic_energy_and_motion": "Br 100%"}, {"frequency_cm-1": 80, "symmetry": "A″", "area_percent_of_strongest": 15, "kinetic_energy_and_motion": "Br 100%"}, {"frequency_cm-1": 84, "symmetry": "A′", "area_percent_of_strongest": 9, "kinetic_energy_and_motion": "Br 100%"}, {"frequency_cm-1": 85, "symmetry": "A″", "area_percent_of_strongest": "<1", "kinetic_energy_and_motion": "Br 91%"}, {"frequency_cm-1": 101, "symmetry": "A″", "area_percent_of_strongest": 8, "kinetic_energy_and_motion": "Br 51%, Mo 33%, O 16%"}, {"frequency_cm-1": 102, "symmetry": "A′", "area_percent_of_strongest": 58, "kinetic_energy_and_motion": "Br 48%, Mo 36%, O 16%"}, {"frequency_cm-1": 150, "symmetry": "A′", "area_percent_of_strongest": 47, "kinetic_energy_and_motion": "Mo 67%, Br 20%"}, {"frequency_cm-1": 193, "symmetry": "A″", "area_percent_of_strongest": "<1", "kinetic_energy_and_motion": "Br 76%"}, {"frequency_cm-1": 226, "symmetry": "A′", "area_percent_of_strongest": 100, "kinetic_energy_and_motion": "Br 89%"}, {"frequency_cm-1": 250, "symmetry": "A″", "area_percent_of_strongest": "<1", "kinetic_energy_and_motion": "O 63%, Mo 21%, Br 16%"}, {"frequency_cm-1": 266, "symmetry": "A′", "area_percent_of_strongest": 15, "kinetic_energy_and_motion": "O 87%"}, {"frequency_cm-1": 270, "symmetry": "A″", "area_percent_of_strongest": "<1", "kinetic_energy_and_motion": "Br 45%, Mo 43%"}, {"frequency_cm-1": 285, "symmetry": "A′", "area_percent_of_strongest": "<1", "kinetic_energy_and_motion": "Br 44%, Mo 41%"}, {"frequency_cm-1": 300, "symmetry": "A″", "area_percent_of_strongest": "<1", "kinetic_energy_and_motion": "O 70%, Mo 27%"}, {"frequency_cm-1": 311, "symmetry": "A′", "area_percent_of_strongest": 3, "kinetic_energy_and_motion": "O 98%"}, {"frequency_cm-1": 319, "symmetry": "A″", "area_percent_of_strongest": 1, "kinetic_energy_and_motion": "O 96%"}, {"frequency_cm-1": 337, "symmetry": "A′", "area_percent_of_strongest": 7, "kinetic_energy_and_motion": "O 88%"}, {"frequency_cm-1": 361, "symmetry": "A″", "area_percent_of_strongest": 3, "kinetic_energy_and_motion": "O 80%, Mo 19%"}, {"frequency_cm-1": 382, "symmetry": "A″", "area_percent_of_strongest": "<1", "kinetic_energy_and_motion": "O 49%, Mo 49%"}, {"frequency_cm-1": 398, "symmetry": "A′", "area_percent_of_strongest": 3, "kinetic_energy_and_motion": "O 77%, Mo 23%"}, {"frequency_cm-1": 718, "symmetry": "A′", "area_percent_of_strongest": 95, "kinetic_energy_and_motion": "O 89%; stretches Mo–O"}, {"frequency_cm-1": 809, "symmetry": "A″", "area_percent_of_strongest": 11, "kinetic_energy_and_motion": "O 88%; stretches Mo–O"}, {"frequency_cm-1": 831, "symmetry": "A′", "area_percent_of_strongest": 91, "kinetic_energy_and_motion": "O 91%; stretches Mo–O"}, {"frequency_cm-1": 944, "symmetry": "A″", "area_percent_of_strongest": "<1", "kinetic_energy_and_motion": "O 91%; stretches Mo–O"}], "optical_modes_by_where_symmetry_allows_them": {"Raman and infrared": "13A′ + 14A″"}, "mean_electronic_permittivity": 5.32}, "structure": {"cell": {"a": 15.43, "b": 3.91, "c": 7.65, "beta": 104.21}, "sites": [["Mo", "4a", 0, 0.0686, 0], ["O", "4a", 0, 0.0111, 0.7742], ["O", "4a", 0, 0.4927, 0.5197], ["Br", "4a", 0.1611, 0.0198, 0.6227], ["Br", "4a", 0.3389, 0.4805, 0.9632]], "relaxed_in": "r²SCAN+rVV10", "starting_structure": "a calculated one from the Materials Project"}, "ground_state": {"method": "r²SCAN+rVV10", "program": "dft", "energy_above_hull_meV_per_atom": 0, "magnetic_order": "none"}, "notes_on_the_results": {"notes": ["The line at 718 cm⁻¹ is 95% as strong as the strongest, so a small error could make them change places.", "In the vibration at 226 cm⁻¹, with the largest move of an atom taken as 0.1 Å, the first-order changes of length include +0.11 Å for Mo–Br (2.46 Å long).", "For the three strongest lines, the sites with at least 15% of the kinetic energy are: Br1 (45%) and Br2 (45%) in the A′ line at 226 cm⁻¹; O1 (68%) and O2 (21%) in the A′ line at 718 cm⁻¹; O2 (69%) and O1 (22%) in the A′ line at 831 cm⁻¹. An element's sites are numbered in the structure's order.", "With a least direct gap of only 1.53 eV in r²SCAN+rVV10, the Raman strengths are rough, and in our test a gap of 1.2 eV gave ZnO the wrong strongest line. They grow fast as a gap narrows, so any error in the gap shows in them, and a laser of 2.33 eV that is near the real gap, or above it, gives other strengths, by resonance."]}, "run_times": {"this_property": ["r²SCAN+rVV10 finite-difference Γ-point phonons with their ground state (10 atoms, 80 k-points): 64 s on 16 vCPUs (AMD EPYC).", "r²SCAN DFPT permittivity and Born charges with their ground state (10 atoms, 80 k-points, further k-points of its own for the field's response): 23 s on 16 vCPUs (AMD EPYC).", "r²SCAN DFPT Raman tensors and χ⁽²⁾ with their ground state (10 atoms, 36 k-points, 108-point k-mesh for the density and further k-points of its own for the field's response): 4.3 min on 16 vCPUs (Intel Xeon).", "Together these used 93 vCPU-minutes."]}}